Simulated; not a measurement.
{"formula": "MgNb4O10", "space_group": "P1", "property": "spontaneous polarisation and its reversal", "method": {"name": "r²SCAN, with a search for a non-polar structure from which the Berry phase could be followed, at 0 K", "program": "The DFT code, with our own scripts for that search", "known_error": "In our tests on eight crystals a second program repeated the reference's energy within about 4 meV per atom, but those references all had sound paths to their crystals, and lay less than 200 meV per atom above them."}, "notes": ["The reference was relaxed with its symmetry held, and is given with its own axes, origin and order of sites.", "Of three far references that were found, DFT was given only the two that a learned potential, PET-OMat, chose after relaxing each itself. No value here is the potential's.", "References were sought only in the crystal's primitive cell. An antipolar order that needs a larger cell wasn't tried, and could lie far lower, even below the crystal."], "caution": "Some of these results are doubtful; see the notes after them.", "values": {"spontaneous_polarisation_μC_per_cm2": null, "switching_barrier_upper_bound_meV_per_atom": null, "polar_well_depth_upper_bound_meV_per_atom": null, "ideal_switching_field_upper_bound_MV_per_cm": null, "reference_energy_above_the_crystal_meV_per_atom": 105, "reference_structure": {"space_group": "P-1", "cell": {"a": 5.019, "b": 5.665, "c": 7.118, "alpha": 96.68, "beta": 105.38, "gamma": 101.83}, "sites": [["Mg", "1a", 0, 0, 0], ["Nb", "2i", 0.0998, 0.4931, 0.2309], ["Nb", "2i", 0.3215, 0.8656, 0.6055], ["O", "1b", 0, 0, 0.5], ["O", "1g", 0, 0.5, 0.5], ["O", "2i", 0.127, 0.3497, 0.9487], ["O", "2i", 0.1955, 0.8309, 0.8434], ["O", "2i", 0.3901, 0.3113, 0.3049], ["O", "2i", 0.3993, 0.8165, 0.3125]]}}, "structure": {"cell": {"a": 5.039, "b": 5.611, "c": 6.912, "alpha": 76.69, "beta": 69.39, "gamma": 89.98}, "sites": [["Mg", "1a", 0, 0, 0], ["Nb", "1a", 0.1622, 0.4451, 0.622], ["Nb", "1a", 0.3569, 0.8457, 0.2815], ["Nb", "1a", 0.6344, 0.9206, 0.6842], ["Nb", "1a", 0.8945, 0.3805, 0.2152], ["O", "1a", 0.0092, 0.7988, 0.5482], ["O", "1a", 0.1009, 0.6856, 0.152], ["O", "1a", 0.1836, 0.1492, 0.1722], ["O", "1a", 0.3173, 0.1258, 0.7225], ["O", "1a", 0.4191, 0.6434, 0.7139], ["O", "1a", 0.5061, 0.4953, 0.3418], ["O", "1a", 0.6364, 0.0183, 0.3372], ["O", "1a", 0.6566, 0.893, 0.9549], ["O", "1a", 0.8968, 0.2857, 0.5336], ["O", "1a", 0.8963, 0.3755, 0.9439]], "relaxed_in": "r²SCAN", "starting_structure": "a calculated one from the Materials Project"}, "ground_state": {"method": "r²SCAN", "program": "dft", "energy_above_hull_meV_per_atom": 73, "magnetic_order": "none"}, "notes_on_the_results": {"notes": ["No polarisation or barrier is given. The reference is a non-polar structure halfway to the reversed crystal, but it has no gap, or one under 0.15 eV, in r²SCAN (whose gaps are usually too narrow). Each atom is taken straight to a nearby place of its kind in the reversed copy, so routes on which a group turns far, and most on which layers slide, aren't tried.", "Another reference, in space group P-1, lies 105 meV per atom above the crystal. It gives no polarisation, since it has no gap, or one under 0.15 eV, in r²SCAN (whose gaps are usually too narrow).", "With no path to it, a reference this high says little of how firmly the crystal is polar, and no depth is given for the polar well.", "The search went on to far references, which take a large shear, or a shift of over 1.2 Å for some atom or 0.56 Å as a root mean square. Their paths' values are printed only for comparison, since a real crystal may well not switch by so long a route.", "A far one, in space group P-1, lies 112 meV per atom above the crystal. Its unrelaxed path's barrier is 112 meV per atom, and it carries 26.0 μC/cm².", "The remaining notes are on the crystal's structure and ground state.", "Learned potentials relaxed some other structures of this formula and put them higher, and DFT didn't calculate them, so one may still be lower.", "At its size, the gap in r²SCAN is typically 20 to 40% too narrow, by our tests, and can be under half the real one."]}, "run_times": {"this_property": ["r²SCAN relaxation, 10 runs (15 atoms): from 6 s (120 k-points, 2 steps) to 49 s (120 k-points, 15 steps) on 16 vCPUs, summing to 3.8 min.", "r²SCAN single point, 4 runs (15 atoms): from 11 s (240 k-points) to 41 s (540 k-points) on 16 vCPUs (Intel Xeon), summing to 98 s.", "r²SCAN single point with band energies, 7 runs (15 atoms): from 11 s (120 k-points, bands at 45 k-points) to 39 s (120 k-points, bands at 425 k-points) on 16 vCPUs, summing to 2.5 min.", "The learned potential PET-OMat, screening of polarisation-switching paths (15 atoms, 3 paths): 22 s on 4 vCPUs (AMD EPYC).", "r²SCAN relaxation, stopped by an error, 3 runs (15 atoms, 120 k-points): 9 to 43 s each on 16 vCPUs, summing to 64 s.", "r²SCAN single point with Berry-phase polarisation, 10 runs (15 atoms, 384 k-points): 13 to 48 s each on 16 vCPUs, summing to 4.3 min.", "Together these used 3.6 vCPU-hours."]}}